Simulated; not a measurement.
{"formula": "BiMg2O4", "space_group": "C2/m", "property": "optical response and colour of a metal", "method": {"name": "r²SCAN", "program": "dft", "known_error": "In our tests on 21 metals, its reflectance near 633 nm missed the measured one by 4 percentage points in the median, but by 19 to 28 in copper, TiN and AuAl₂, and in an earlier test by 38 in VN."}, "notes": ["The spectrum is that of independent particles, without local fields or spin–orbit coupling. The free electrons' damping isn't calculated, but taken as 0.1 eV. The transitions between bands are smeared by 0.1 eV, and their lifetimes, which would smooth peaks and dips, are left out.", "A reflectance is a flat surface's at normal incidence, and the colour is that of its mirror reflection in daylight. They and ε are means over polarisations. The film is free-standing and has that mean ε, and the sunlight is AM1.5G. The sphere is far smaller than the wavelength, and a value for a range is a mean over photon energy.", "The lowest plasmon is taken as the first energy at which ε₁ rises through zero with an ε₂ under 2, or under 5 if that zero is sharp. The strongest peak of energy loss can lie far higher."], "caution": "The crystal's structure or ground state is in some doubt; see the notes after the results.", "values": {"unscreened_plasma_energy_of_free_electrons_eV": 1.75, "least_unscreened_plasma_energy_over_polarisations_eV": 0.42, "polarisation_of_plasmon_and_onset": "in the direction in which the crystal conducts best", "lowest_plasmon_eV": 1.36, "interband_onset_eV": 2.3, "width_of_clear_window_above_plasmon_eV": 0.94, "reflectance_percent": {"450 nm": 15, "550 nm": 16, "633 nm": 12, "650 nm": 11}, "permittivity_at_633_nm": {"ε1": 4.2, "ε2": 0.04}, "interband_ε2": {"0.5 eV": 0.0, "0.75 eV": 0.0, "1 eV": 0.0, "1.25 eV": 0.0, "1.5 eV": 0.0, "2 eV": 0.0, "3 eV": 2.2, "5 eV": 1.6}, "colour_CIELAB": {"L*": 45, "a*": -7, "b*": -1, "C*": 7}, "sunlight_absorbed_by_an_opaque_piece_percent": 81, "daylight_through_a_10_nm_film_percent": 88, "width_of_hyperbolic_range_eV": 1.01, "absorption_of_a_small_sphere_in_water_um2_per_um3": {"400 to 700 nm": 4.9, "700 to 1350 nm": 7.5}, "mean_interband_ε2_from_800_to_2500_nm": 0.0}, "structure": {"cell": {"a": 10.926, "b": 3.578, "c": 5.267, "beta": 105.17}, "sites": [["Bi", "2a", 0, 0, 0], ["Mg", "4i", 0.3567, 0, 0.4915], ["O", "4i", 0.1652, 0, 0.3487], ["O", "4i", 0.4506, 0, 0.2155]], "relaxed_in": "r²SCAN", "starting_structure": "a calculated one from the Alexandria database"}, "ground_state": {"method": "r²SCAN", "program": "dft", "energy_above_hull_meV_per_atom": 120, "magnetic_order": "none"}, "notes_on_the_results": {"notes": ["The free electrons' plasma energy is 1.75 eV (2.8 along b, 0.9 at 39° from c and 0.4 at 24° from a). The plasmon is given for light polarised in the direction in which the crystal conducts best. With the transitions between bands, the lowest plasmon lies at 1.36 eV, where that polarisation's ε₁ rises through zero and ε₂, with the free electrons' part, is 0.32.", "Up to 8 eV, the mean ε₂ of the transitions between bands has local peaks of 2.3 at 3.1 eV and 4.8 at 6.2 eV. For light polarised in the direction in which the crystal conducts best, the ε₂ of the transitions between bands first reaches 1 at 2.30 eV. It stays under 1 from the plasmon up to 2.30 eV, which is a clear window of 0.94 eV.", "At 633 nm, by axis, ε is 2.7 + 0.11i along b, 4.1 + 0.00i at 26° from a and 5.8 + 0.01i at 41° from c. Depending on the polarisation, the reflectance runs from 6 to 17%, a contrast of 11 points.", "Between 0.5 and 5 eV, a small sphere of it in water absorbs with its most prominent peak at 1.02 eV, where its cross-section for each volume is 48 μm² per μm³ and ε is −3.5 + 0.76i for the polarisation that absorbs most. The sphere's plasmon needs ε₁ near −3.5 and a small ε₂.", "From 0.3 eV, the lowest energy that is looked at, to 1.31 eV the crystal is hyperbolic: ε₁ is negative for one polarisation and positive for another, and in both larger in size than ε₂. The loss matters least at 0.80 eV, where ε is −8.3 + 1.6i along b and 3.4 + 0.06i at 3° from a. Its upper end is set by the negative ε₁, and just beyond it ε is −0.29 + 0.35i along b.", "The remaining notes are on the crystal's structure and ground state.", "Another structure of this formula, one from OQMD in space group Fd-3m, lies 61 meV per atom below the crystal.", "By the formula's charges, its Bi has a partly filled s shell, so in the real crystal those ions may split into two valences and open a gap. In our tests BaBiO₃, SrBiO₃ and BiO₂ were metals with one Bi site, but had gaps in lower forms with two."]}, "run_times": {"this_property": ["r²SCAN single point with independent-particle optics (7 atoms, 600 k-points, 62 bands, k·p interpolation between the k-points): 62 s on 4 vCPUs (AMD EPYC)."]}}